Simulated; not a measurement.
{"formula": "C15H11NO3S", "space_group": "P-1", "property": "relaxed structure and formation energy", "method": {"name": "r²SCAN+rVV10", "program": "dft", "known_error": "On molecular and organic crystals with hydrogen in our tests, none with a Hubbard U, it put 14 formation energies 0.1 eV per atom below their measured enthalpies, and made volumes 5% too small, on average. Its competing phases and elements may have used any of our builds. Put on one zero, their energies agreed within 0.13 meV per atom in nine of ten, but about one magnetic run in fifty ended in another state."}, "notes": ["The hull is built from a list of measured and predicted phases of these elements, in the same method. Most of those were relaxed by a learned potential and then loosely by DFT, which in a few left the potential's cell as it was.", "The formation energy leaves out zero-point energy, which matters with so much hydrogen.", "The cohesive energy is relative to free atoms, and not to free molecules.", "An organic compound can lie far above the hull and still keep, since its bonds change only over high barriers.", "The groups are judged by their atoms' distances, and leave out bonds to metals.", "A label such as C1 counts that element's sites, in the structure's order.", "The formation energy is relative to graphite, H₂ molecules, O₂ molecules, N₂ molecules and orthorhombic S₈.", "Our list of phases has no other structure of this formula, so none was compared.", "In a crystal of molecules, the gap in r²SCAN+rVV10 was typically 35 to 45% narrower than by G₀W₀ in our tests."], "structure": {"cell": {"a": 8.133, "b": 8.409, "c": 11.144, "alpha": 107.06, "beta": 92.95, "gamma": 116.02}, "sites": [["C", "2i", 0.0229, 0.202, 0.3463], ["C", "2i", 0.0708, 0.2362, 0.4772], ["C", "2i", 0.1117, 0.3199, 0.8509], ["C", "2i", 0.1238, 0.4942, 0.8605], ["C", "2i", 0.1434, 0.1789, 0.2672], ["C", "2i", 0.1986, 0.7312, 0.4818], ["C", "2i", 0.2017, 0.2992, 0.9509], ["C", "2i", 0.2272, 0.644, 0.9731], ["C", "2i", 0.2338, 0.2385, 0.5267], ["C", "2i", 0.2661, 0.8425, 0.0106], ["C", "2i", 0.3069, 0.4523, 0.0641], ["C", "2i", 0.3077, 0.1837, 0.3164], ["C", "2i", 0.3169, 0.6237, 0.0731], ["C", "2i", 0.35, 0.2111, 0.4466], ["C", "2i", 0.415, 0.8083, 0.1789], ["H", "2i", 0.0319, 0.199, 0.7639], ["H", "2i", 0.0567, 0.5114, 0.7823], ["H", "2i", 0.1055, 0.8063, 0.6948], ["H", "2i", 0.1075, 0.1552, 0.1662], ["H", "2i", 0.17, 0.6251, 0.527], ["H", "2i", 0.1921, 0.163, 0.9404], ["H", "2i", 0.2548, 0.6966, 0.3971], ["H", "2i", 0.2984, 0.8706, 0.5503], ["H", "2i", 0.2669, 0.2604, 0.6276], ["H", "2i", 0.3795, 0.4373, 0.1409], ["H", "2i", 0.4742, 0.2103, 0.4851], ["O", "2i", 0.0303, 0.7293, 0.4363], ["O", "2i", 0.2179, 0.9175, 0.9491], ["O", "2i", 0.4922, 0.1505, 0.7178], ["N", "2i", 0.3772, 0.9342, 0.1363], ["S", "2i", 0.4703, 0.1704, 0.2202]], "relaxed_in": "r²SCAN+rVV10", "before_relaxation": {"source": "a measured one from the Crystallography Open Database", "space_group": "P-1", "cell": {"a": 8.26, "b": 8.448, "c": 11.478, "alpha": 109.59, "beta": 93.09, "gamma": 113}, "sites": [["C", "2i", 0.0296, 0.2055, 0.3491], ["C", "2i", 0.0768, 0.242, 0.4758], ["C", "2i", 0.1208, 0.3266, 0.8545], ["C", "2i", 0.1331, 0.4992, 0.8649], ["C", "2i", 0.1468, 0.1829, 0.2711], ["C", "2i", 0.1962, 0.7407, 0.48], ["C", "2i", 0.2068, 0.307, 0.9518], ["C", "2i", 0.2322, 0.6482, 0.9755], ["C", "2i", 0.2396, 0.2512, 0.5224], ["C", "2i", 0.2695, 0.8462, 0.0138], ["C", "2i", 0.3076, 0.4582, 0.063], ["C", "2i", 0.31, 0.1927, 0.3175], ["C", "2i", 0.3187, 0.6291, 0.0729], ["C", "2i", 0.3539, 0.2258, 0.4442], ["C", "2i", 0.4144, 0.8133, 0.1777], ["H", "2i", 0.0538, 0.2224, 0.7809], ["H", "2i", 0.0763, 0.5135, 0.7995], ["H", "2i", 0.0808, 0.8038, 0.6835], ["H", "2i", 0.1158, 0.1608, 0.1862], ["H", "2i", 0.1817, 0.6509, 0.5171], ["H", "2i", 0.1967, 0.1895, 0.9423], ["H", "2i", 0.2527, 0.7161, 0.4094], ["H", "2i", 0.2701, 0.8638, 0.542], ["H", "2i", 0.2715, 0.275, 0.6076], ["H", "2i", 0.3654, 0.4447, 0.1284], ["H", "2i", 0.4623, 0.2307, 0.4763], ["O", "2i", 0.0244, 0.7276, 0.4379], ["O", "2i", 0.2202, 0.9196, 0.9555], ["O", "2i", 0.4957, 0.1442, 0.7214], ["N", "2i", 0.3781, 0.9384, 0.1364], ["S", "2i", 0.4662, 0.1725, 0.2205]]}}, "values": {"formation_energy_eV_per_atom": -0.146, "energy_above_hull_meV_per_atom": 243, "cohesive_energy_eV_per_atom": 5.23, "band_gap_eV": 2.22, "gap_is_direct": false, "least_direct_gap_eV": 2.32, "density_g_per_cm3": 1.48, "volume_Å3_per_atom": 10.32, "magnetic_order": "none", "covalent_groups_of_non_metals_per_formula_unit": {"C15H11NO3S": 1}, "dimensions_of_bonding": 0, "is_polar": false, "nearest_neighbours_Å": {"C–H": 1.08, "C–O": 1.21, "C–C": 1.38, "C–N": 1.41, "N–S": 1.71}, "neighbours": {"C1, C3, C4, C5, C7, C9, C11 and C14": "1 H at 1.08 Å and 2 C at 1.38 to 1.40 Å (C–C–C 117 to 121°)", "C2": "1 O at 1.35 Å and 2 C at 1.40 Å", "C6": "3 H at 1.09 Å and 1 O at 1.43 Å", "C8 and C13": "3 C at 1.38 to 1.48 Å", "C10 and C15": "1 O at 1.21 Å, 1 N at 1.41 to 1.42 Å and 1 C at 1.47 to 1.48 Å", "C12": "2 C at 1.40 Å (119° apart) and 1 S at 1.77 Å", "H1, H2, H3, H4, H5, H6, H7, H8, H9, H10 and H11": "1 C at 1.08 to 1.09 Å", "O1": "2 C at 1.35 and 1.43 Å (118° apart)", "O2 and O3": "1 C at 1.21 Å", "N": "2 C at 1.41 and 1.42 Å (111° apart) and 1 S at 1.71 Å", "S": "1 N at 1.71 Å and 1 C at 1.77 Å (N–S–C 104°)"}, "lowest_mixture_of_other_formulas": [{"formula": "C", "share_of_atoms": 0.476}, {"formula": "H2O", "space_group": "R-3", "share_of_atoms": 0.29, "formation_energy_eV_per_atom": -1.067, "structure_is_from": "the Materials Project"}, {"formula": "(NH4)2S", "space_group": "Fm-3m", "share_of_atoms": 0.133, "formation_energy_eV_per_atom": -0.377, "structure_is_from": "OQMD"}, {"formula": "(NH4)2S5", "space_group": "P2_1/c", "share_of_atoms": 0.06, "formation_energy_eV_per_atom": -0.3, "structure_is_from": "the Materials Project"}, {"formula": "CH4", "space_group": "I-43m", "share_of_atoms": 0.04, "formation_energy_eV_per_atom": -0.258, "structure_is_from": "the Materials Project"}], "energy_above_that_mixture_meV_per_atom": 243}, "measured": ["Measured at an unlisted temperature: a = 8.260 Å, b = 8.448 Å, c = 11.478 Å, α = 109.59°, β = 93.09° and γ = 113.00° (Acta Crystallographica E, 2007; COD 2212066). The relaxed volume is 5.7% smaller. In the measured cell, the relaxed fractional coordinates put every atom but H within 0.13 Å of its measured place, and every H within 0.30 Å. A measured place of H is often rough, above all where it was found with X-rays, which hardly see H and put it too near the atom that it is bonded to."], "notes_on_the_results": {"notes": ["DFT reaches this structure both by itself and after a learned potential has taken the relaxation's first steps. No distortion of lower symmetry was looked for, except any that an order of spins or orbitals brings, so the crystal may be unstable against one.", "Its volume ends 6% smaller than in the measured structure from which it began. The calculation leaves out thermal and zero-point expansion.", "The strongest bonds, judged by their lengths, form separate C₁₅H₁₁O₃NS groups, and the shortest contact between those is H–H at 2.19 Å. Between atoms other than H it is C–O at 3.15 Å.", "No moments survive from a start with parallel spins.", "The band gap is indirect, from the zone-boundary point k = (0.5, 0, 0) to the zone-boundary point k = (0, 0.5, −0.5). The least direct gap lies at the zone-boundary point k = (0, 0.5, −0.5). Here k is in the reciprocal axes of the conventional cell."]}, "run_times": {"relaxation_and_ground_state": ["The learned potential PET-MAD, first guess at the structure, which DFT may not use (62 atoms): 60 s on 4 vCPUs (AMD EPYC).", "r²SCAN+rVV10 single point, 2 runs (62 atoms, 18 k-points, spin-polarised): 14 to 26 s each on 16 vCPUs.", "r²SCAN+rVV10 relaxation, 6 runs (62 atoms): from 8 s (12 k-points, 2 steps) to 65 s (18 k-points, 13 steps) on 16 vCPUs, summing to 3.4 min.", "r²SCAN+rVV10 single point with band energies, 2 runs (62 atoms, 18 k-points): 14 s (bands at 59 k-points) and 22 s (bands at 95 k-points) on 16 vCPUs (AMD EPYC).", "Together these used 78 vCPU-minutes."]}}